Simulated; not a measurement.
{"material": "amorphous SiO₂/largely crystalline HfO₂ with an oxide layer of 50% Dy and 50% Ra", "family": "dipole layers between amorphous silica and largely crystalline hafnia", "design": {"dopant": "Dy", "codopant": "Ra", "share": 50}, "added_cations_1e14_per_cm2": {"Dy": 3.63, "Ra": 3.63}, "method": "Learned potentials made this structure. NEP89 quenched the two films, and PET-MAD relaxed them, and then, with every mass set to 25 u, melted the middle of the stack at 5000 K, held it at 3200 K for 4.5 ps, cooled it to 1400 K in 9 ps and then to 100 K, and relaxed it. r²SCAN in our DFT code at 500 eV (PAW, Γ point, dipole correction) then relaxed it for up to 12 steps, towards 0.12 eV/Å. Atoms tagged 0 stayed where the potentials put them, and those tagged 2 moved as one body. The undoped stacks' and crystalline oxides' values were calculated beforehand in our DFT code, with the same PAW files. A threshold shift is the vacuum step of a blank, which is the same stack with a layer of HfO₂, less this stack's. The learned potential is poor for open 4f shells, so it melted Y in place of Dy, and only the DFT relaxation tells the two apart. There Dy is trivalent, with its 4f electrons held in the core, so their levels are left out of the gap.", "check_against_measurements": "This method missed its check: for six elements, differences between mean shifts were 0.32 V off, where 0.25 was allowed and predicting no change gives 0.44. That supports a large change's direction, and not its size. The other quantities are unchecked. Measured with Dy alone, in other stacks: about −0.25 V from a 1 nm cap, of which an unknown share reached the interface (Van Elshocht et al., Journal of Vacuum Science and Technology B 27, 209, 2009). No measured shift was compared for Ra.", "limits": "There is no silicon channel, gate metal or fixed charge, and the layer was put at the interface by hand. The potentials have no explicit long-range electrostatics. PET-MAD's energies favour large dipoles more than r²SCAN's do, so it probably exaggerates differences between layers. The slab's free faces can set its gap. The melt's height is fixed by an assumed volume for each oxide, which the added thickness mostly repeats.", "note": "This is one small glass. Its step scatters from glass to glass by 0.6 to 1.2 V, depending on the layer, so only the mean of many is a prediction. A state's shares are as our DFT code divides it among the atoms, and another division would give other shares.", "caution": "Some of these results are doubtful; see the notes after them.", "zero_of_the_shifts": "The blank only adds HfO₂ to HfO₂, which should shift nothing, yet its vacuum step lies 0.26 ± 0.05 V from that of the stack with no layer, for an unknown cause. So the zero of these shifts is unsure by about that much, and those from the blank were mostly more negative than the measured ones.", "threshold_shift_of_all_cells_V": {"mean": -0.805, "standard_error": 0.084, "cells": 126, "mean_from_the_stack_with_no_layer": -0.534}, "r2SCAN": {"vacuum_step_hafnia_less_silica_eV": -1.931, "slab_gap_eV": 3.553, "highest_filled_state_shares": {"Si": 0.01, "O": 0.94, "Hf": 0.01, "Dy": 0.03, "Ra": 0.02}, "lowest_empty_state_shares": {"Si": 0.0, "O": 0.42, "Hf": 0.58, "Dy": 0.0, "Ra": 0.0}, "threshold_shift_V": 0.315, "largest_force_left_eV_per_angstrom": 0.037, "dopants": {"Dy": {"effective_coordination_number": 4.85, "oxygen_bond_angstrom": 2.207, "share_of_its_oxygens_on_Si": 0.62, "share_of_its_oxygens_on_Hf": 0.38}, "Ra": {"effective_coordination_number": 6.46, "oxygen_bond_angstrom": 2.842, "share_of_its_oxygens_on_Si": 0.19, "share_of_its_oxygens_on_Hf": 0.86}}, "Si_O_Si_bridges": 43, "oxygens_on_one_Si": 10, "O_O_bonds": 0}, "structure_from_the_learned_potentials": {"cell_angstrom": [10.5, 10.5, 30.0], "elements": "Si O Si O O O O O O Si O O O O Si Si O Si O Si O O O O Si O Si Si O O Si O O Si Si Si O O O Si O Si O O O Si Si Si Si O O O O O O O O O O O Si Si O O Si O O Si O O O O Hf O O O O O O O O O O O Hf Hf Hf O Hf O O O O O Hf Hf O O Hf O Hf O O O Hf O O O O Hf Hf O O Hf O O O O Hf Hf O O Hf Hf O O Hf O O Hf O O O Hf Hf O O O Hf O Hf O Hf O Dy O O Ra O O O O Ra O Dy Dy Ra Ra O O O Dy", "tags": "111010101100101011100001100001100000100110101101111001101110001000011100111121222112111212221112212122221211222122212111211211122111122112212222111111111111111111", "positions_angstrom": [[4.982, 8.917, 13.514], [10.399, 0.949, 10.35], [2.389, 8.92, 11.527], [9.895, 1.526, 6.347], [7.359, 4.164, 15.744], [2.95, 8.216, 5.625], [3.564, 8.667, 12.614], [3.954, 6.67, 9.05], [6.088, 3.069, 12.621], [0.095, 0.454, 11.877], [7.539, 0.433, 5.579], [5.524, 9.154, 5.55], [1.588, 7.486, 11.754], [8.316, 4.594, 7.991], [6.732, 9.082, 11.086], [4.426, 3.384, 8.873], [9.586, 2.702, 15.449], [7.237, 4.55, 9.182], [1.884, 2.598, 10.633], [0.412, 2.685, 6.89], [1.203, 8.597, 7.536], [1.874, 0.763, 8.514], [1.94, 2.366, 6.474], [7.356, 6.048, 9.814], [8.084, 6.417, 11.217], [10.326, 4.081, 6.325], [7.068, 9.426, 6.02], [8.041, 10.284, 8.62], [0.317, 2.795, 8.519], [5.558, 8.41, 10.185], [4.583, 3.116, 11.961], [9.375, 7.399, 7.57], [2.1, 6.208, 7.119], [9.219, 7.242, 5.953], [4.06, 9.236, 6.28], [2.875, 1.327, 7.324], [9.373, 10.117, 12.454], [3.12, 4.274, 8.544], [8.546, 5.795, 5.628], [7.443, 3.829, 12.126], [7.774, 7.942, 11.544], [1.636, 7.568, 6.346], [7.412, 5.44, 12.332], [5.764, 4.244, 8.52], [7.619, 3.59, 10.506], [8.661, 3.916, 14.842], [8.265, 1.59, 6.456], [4.252, 8.249, 9.271], [0.538, 6.821, 10.659], [4.689, 2.841, 10.382], [7.497, 10.156, 10.14], [0.289, 7.352, 5.42], [3.415, 0.221, 6.281], [9.702, 6.111, 11.222], [3.012, 8.942, 10.058], [9.588, 9.929, 8.284], [8.488, 3.309, 13.266], [5.265, 7.406, 13.938], [6.027, 9.656, 12.451], [7.849, 1.303, 8.034], [10.303, 8.498, 8.334], [2.657, 5.803, 8.594], [1.449, 5.904, 9.697], [7.112, 9.356, 7.652], [8.732, 4.411, 6.447], [4.313, 8.902, 7.831], [8.168, 8.371, 5.419], [1.05, 1.785, 9.547], [1.534, 10.17, 11.915], [0.014, 8.13, 9.876], [4.19, 2.051, 7.97], [7.878, 3.098, 5.954], [4.131, 1.378, 18.243], [7.72, 0.11, 20.963], [0.806, 5.406, 20.912], [0.329, 2.249, 17.865], [0.769, 4.208, 24.58], [7.486, 5.272, 20.93], [4.27, 4.209, 24.58], [0.77, 9.458, 24.581], [9.522, 1.799, 22.571], [0.608, 2.872, 20.586], [6.032, 6.102, 18.426], [7.77, 9.457, 24.58], [0.948, 1.22, 19.422], [1.046, 5.387, 15.15], [5.971, 9.815, 20.313], [4.272, 9.457, 24.58], [2.749, 9.166, 20.511], [6.021, 9.774, 22.761], [6.019, 1.801, 22.571], [9.522, 9.774, 22.76], [9.705, 0.144, 19.015], [5.392, 2.694, 19.35], [0.78, 6.398, 18.896], [2.52, 8.307, 24.151], [4.267, 7.017, 24.518], [2.348, 5.007, 18.789], [9.521, 3.058, 24.153], [7.181, 0.922, 15.14], [4.271, 5.642, 23.05], [7.773, 4.208, 24.581], [7.773, 7.016, 24.521], [4.272, 1.767, 24.528], [9.343, 9.343, 20.39], [2.52, 4.526, 22.762], [4.239, 0.173, 20.986], [4.471, 4.994, 20.894], [9.521, 4.522, 22.758], [6.021, 3.057, 24.154], [9.521, 8.306, 24.152], [0.304, 1.676, 12.96], [0.771, 7.016, 24.525], [4.272, 0.395, 23.055], [2.515, 7.053, 22.567], [4.64, 8.192, 20.421], [0.771, 1.767, 24.526], [5.065, 2.334, 16.734], [6.009, 6.681, 20.249], [1.008, 1.899, 16.1], [2.522, 1.805, 22.573], [2.785, 1.143, 16.643], [9.52, 4.127, 20.517], [2.521, 3.059, 24.155], [0.817, 10.143, 20.955], [2.175, 7.771, 19.282], [2.469, 4.067, 20.457], [6.022, 4.525, 22.763], [6.022, 7.05, 22.569], [6.252, 3.393, 20.883], [9.883, 7.785, 19.337], [2.785, 2.392, 19.424], [1.812, 3.562, 15.218], [7.772, 0.392, 23.053], [0.77, 5.644, 23.051], [8.023, 2.832, 20.298], [7.301, 8.225, 20.07], [7.771, 1.766, 24.523], [0.772, 0.394, 23.054], [0.246, 0.15, 15.574], [7.773, 5.641, 23.051], [9.524, 7.05, 22.569], [6.021, 8.307, 24.151], [2.522, 9.778, 22.764], [3.357, 6.396, 13.109], [5.585, 10.486, 18.514], [9.52, 5.3, 14.873], [8.258, 6.536, 17.053], [0.619, 6.531, 16.893], [4.544, 9.919, 14.687], [9.622, 4.998, 18.809], [1.372, 5.302, 13.204], [4.317, 4.901, 16.964], [2.776, 6.45, 15.195], [1.805, 3.216, 12.66], [5.21, 1.476, 14.724], [7.768, 1.849, 17.594], [2.275, 9.0, 16.37], [2.534, 10.399, 18.933], [3.797, 2.091, 12.944], [3.857, 4.536, 12.195], [9.079, 0.763, 14.242]]}, "structure_after_r2SCAN": {"cell_angstrom": [10.5, 10.5, 30.0], "elements": "Si O Si O O O O O O Si O O O O Si Si O Si O Si O O O O Si O Si Si O O Si O O Si Si Si O O O Si O Si O O O Si Si Si Si O O O O O O O O O O O Si Si O O Si O O Si O O O O Hf O O O O O O O O O O O Hf Hf Hf O Hf O O O O O Hf Hf O O Hf O Hf O O O Hf O O O O Hf Hf O O Hf O O O O Hf Hf O O Hf Hf O O Hf O O Hf O O O Hf Hf O O O Hf O Hf O Hf O Dy O O Ra O O O O Ra O Dy Dy Ra Ra O O O Dy", "tags": "111010101100101011100001100001100000100110101101111001101110001000011100111121222112111212221112212122221211222122212111211211122111122112212222111111111111111111", "positions_angstrom": [[4.995, 8.772, 13.462], [10.417, 0.93, 10.346], [2.395, 8.895, 11.504], [9.895, 1.526, 6.347], [7.25, 4.073, 15.617], [2.95, 8.216, 5.625], [3.583, 8.614, 12.552], [3.954, 6.67, 9.05], [6.079, 3.025, 12.58], [0.11, 0.409, 11.865], [7.539, 0.433, 5.579], [5.524, 9.154, 5.55], [1.569, 7.474, 11.749], [8.316, 4.594, 7.991], [6.74, 9.056, 11.08], [4.426, 3.384, 8.873], [9.485, 2.579, 15.404], [7.236, 4.537, 9.175], [1.894, 2.588, 10.62], [0.412, 2.685, 6.89], [1.203, 8.597, 7.536], [1.874, 0.763, 8.514], [1.94, 2.366, 6.474], [7.335, 6.028, 9.817], [8.075, 6.377, 11.217], [10.326, 4.081, 6.325], [7.068, 9.426, 6.02], [8.041, 10.284, 8.62], [0.317, 2.795, 8.519], [5.557, 8.409, 10.174], [4.572, 3.051, 11.956], [9.375, 7.399, 7.57], [2.1, 6.208, 7.119], [9.219, 7.242, 5.953], [4.06, 9.236, 6.28], [2.875, 1.327, 7.324], [9.388, 10.045, 12.389], [3.12, 4.274, 8.544], [8.546, 5.795, 5.628], [7.434, 3.774, 12.09], [7.768, 7.904, 11.54], [1.636, 7.568, 6.346], [7.427, 5.381, 12.324], [5.764, 4.244, 8.52], [7.619, 3.558, 10.471], [8.597, 3.811, 14.79], [8.265, 1.59, 6.456], [4.252, 8.246, 9.267], [0.524, 6.806, 10.653], [4.682, 2.825, 10.371], [7.501, 10.14, 10.14], [0.289, 7.352, 5.42], [3.415, 0.221, 6.281], [9.693, 6.086, 11.204], [2.991, 8.926, 10.027], [9.588, 9.929, 8.284], [8.471, 3.202, 13.206], [5.274, 7.234, 13.746], [6.039, 9.604, 12.459], [7.849, 1.303, 8.034], [10.303, 8.498, 8.334], [2.657, 5.803, 8.594], [1.446, 5.903, 9.689], [7.112, 9.356, 7.652], [8.732, 4.411, 6.447], [4.313, 8.902, 7.831], [8.168, 8.371, 5.419], [1.052, 1.781, 9.543], [1.558, 10.149, 11.912], [0.006, 8.119, 9.872], [4.19, 2.051, 7.97], [7.878, 3.098, 5.954], [4.031, 1.233, 18.141], [7.592, -0.066, 20.868], [0.688, 5.278, 20.788], [0.28, 2.082, 17.756], [0.653, 3.99, 24.473], [7.385, 5.095, 20.834], [4.154, 3.99, 24.473], [0.654, 9.239, 24.474], [9.406, 1.58, 22.464], [0.488, 2.76, 20.457], [5.965, 5.955, 18.312], [7.654, 9.238, 24.473], [0.849, 1.102, 19.335], [1.002, 5.301, 15.087], [5.856, 9.627, 20.194], [4.155, 9.238, 24.474], [2.633, 9.016, 20.378], [5.905, 9.556, 22.654], [5.903, 1.583, 22.464], [9.405, 9.555, 22.653], [9.589, 0.03, 18.938], [5.306, 2.526, 19.26], [0.65, 6.266, 18.727], [2.403, 8.088, 24.044], [4.151, 6.798, 24.411], [2.254, 4.914, 18.603], [9.405, 2.839, 24.046], [7.097, 0.73, 15.074], [4.155, 5.423, 22.943], [7.656, 3.989, 24.474], [7.657, 6.797, 24.414], [4.156, 1.549, 24.421], [9.227, 9.196, 20.267], [2.404, 4.308, 22.655], [4.138, -0.006, 20.889], [4.351, 4.838, 20.798], [9.405, 4.303, 22.651], [5.905, 2.838, 24.047], [9.405, 8.088, 24.045], [0.306, 1.614, 12.963], [0.654, 6.797, 24.418], [4.156, 0.176, 22.948], [2.399, 6.834, 22.46], [4.508, 8.012, 20.276], [0.655, 1.548, 24.42], [4.995, 2.145, 16.645], [5.891, 6.502, 20.117], [0.932, 1.753, 15.981], [2.406, 1.586, 22.466], [2.7, 0.99, 16.512], [9.407, 4.037, 20.368], [2.404, 2.84, 24.048], [0.707, 9.982, 20.853], [2.012, 7.671, 19.145], [2.371, 3.986, 20.263], [5.906, 4.306, 22.656], [5.905, 6.831, 22.462], [6.178, 3.187, 20.775], [9.745, 7.646, 19.213], [2.694, 2.276, 19.318], [1.739, 3.47, 15.147], [7.656, 0.173, 22.946], [0.654, 5.425, 22.944], [7.947, 2.676, 20.193], [7.184, 8.052, 19.972], [7.654, 1.547, 24.416], [0.656, 0.176, 22.947], [0.109, 0.03, 15.488], [7.657, 5.422, 22.944], [9.408, 6.831, 22.462], [5.904, 8.088, 24.044], [2.406, 9.56, 22.657], [3.295, 6.349, 13.043], [5.478, 10.322, 18.413], [9.476, 5.174, 14.821], [8.152, 6.558, 16.86], [0.495, 6.51, 16.752], [4.545, 9.674, 14.704], [9.518, 4.862, 18.65], [1.306, 5.244, 13.136], [4.472, 4.732, 16.616], [2.735, 6.356, 15.111], [1.796, 3.159, 12.665], [5.118, 1.24, 14.695], [7.716, 1.75, 17.519], [2.169, 8.819, 16.356], [2.44, 10.28, 18.836], [3.787, 2.003, 12.91], [3.829, 4.453, 12.229], [8.988, 0.69, 14.164]]}, "notes_on_the_results": {"known_limit": "Where our DFT code holds a lanthanide's 4f shell in the core, it uses pslibrary's PAW files with an added f projector. That projector was set by agreement with VASP, so a repeat in VASP isn't wholly independent. "}, "run_times": ["melt and quench of 2 cells with the learned potential PET-MAD, 64 runs (162 atoms): 3,016 to 5,166 s each on 4 vCPUs (AMD EPYC, Intel Xeon).", "r²SCAN relaxation in our DFT code, 126 runs (162 atoms): 286 to 3,027 s each on 16 vCPUs (AMD EPYC, Intel Xeon).", "HSE06 single point in our DFT code, 4 runs (162 atoms): 567 to 840 s each on 16 vCPUs (AMD EPYC)."]}